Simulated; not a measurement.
{"formula": "CaCu5In7", "space_group": "Imm2", "property": "relaxed structure and formation energy", "method": {"name": "r²SCAN", "program": "dft", "known_error": "On alloys and other crystals with few anions or none in our tests, it missed measured formation enthalpies by 0.05 eV per atom and volumes by 1.5% on average. Its competing phases and elements may have used any of our builds. Put on one zero, their energies agreed within 0.13 meV per atom in nine of ten, but about one magnetic run in fifty ended in another state."}, "notes": ["A learned potential took the relaxation's first steps, and DFT finished it. No distortion of lower symmetry was looked for, except any that an order of spins or orbitals brings, so the crystal may be unstable against one.", "The hull is built from a list of measured and predicted phases of these elements, in the same method. Most of those were relaxed by a learned potential and then loosely by DFT, which in a few left the potential's cell as it was.", "In our tests the cohesive energies of 22 transition metals missed by 0.4 eV per atom on average, and a compound carries its elements' errors in proportion.", "The states at the Fermi level are averaged over about 0.1 eV.", "A label such as Cu1 counts that element's sites, in the structure's order.", "The formation energy is relative to fcc Ca, fcc Cu and tetragonal In.", "Our list of phases has no other structure of this formula, so none was compared."], "structure": {"cell": {"a": 5.55, "b": 9.382, "c": 9.383}, "sites": [["Ca", "2a", 0, 0, 0], ["Cu", "2b", 0, 0.5, 0.2663], ["Cu", "8e", 0.2431, 0.2436, 0.7521], ["In", "2a", 0, 0, 0.3465], ["In", "2a", 0, 0, 0.6656], ["In", "2b", 0, 0.5, 0.7333], ["In", "4d", 0, 0.3031, 0.4889], ["In", "4d", 0, 0.3383, 0.0159]], "relaxed_in": "r²SCAN", "before_relaxation": {"source": "a calculated one from the Alexandria database", "space_group": "Imm2", "cell": {"a": 5.598, "b": 9.562, "c": 9.512}, "sites": [["Ca", "2a", 0, 0, 0], ["Cu", "2b", 0, 0.5, 0.2663], ["Cu", "8e", 0.2425, 0.2426, 0.7511], ["In", "2a", 0, 0, 0.3475], ["In", "2a", 0, 0, 0.6649], ["In", "2b", 0, 0.5, 0.7321], ["In", "4d", 0, 0.3049, 0.4879], ["In", "4d", 0, 0.3382, 0.0148]]}}, "values": {"formation_energy_eV_per_atom": -0.124, "energy_above_hull_meV_per_atom": 60, "cohesive_energy_eV_per_atom": 3.07, "band_gap_eV": 0.0, "states_at_fermi_level_per_eV_per_atom": 0.29, "unenhanced_sommerfeld_coefficient_mJ_per_K2_per_mol_of_atoms": 0.68, "density_g_per_cm3": 7.9, "volume_Å3_per_atom": 18.79, "magnetic_order": "none", "dimensions_of_bonding": 3, "is_polar": true, "nearest_neighbours_Å": {"Cu–In": 2.68, "Cu–Cu": 2.7, "Ca–In": 3.14}, "neighbours": {"Ca": "10 In at 3.14 to 3.53 Å and 10 Cu (4 at 3.53, 2 at 3.54 and 4 at 3.66 Å)", "Cu1": "4 Cu at 2.70 Å, 6 In (2 at 2.79, 2 at 2.80 and 2 at 2.93 Å) and 2 Ca at 3.54 Å [distorted icosahedron]", "Cu2": "7 In at 2.68 to 2.96 Å, 3 Cu (2 at 2.70 and 1 at 2.85 Å) and 2 Ca at 3.53 and 3.66 Å [icosahedron]", "In1": "4 Cu at 2.93 Å, 9 In (5 at 2.97 to 3.14 and 4 at 3.54 Å) and 1 Ca at 3.25 Å", "In2": "6 Cu (4 at 2.78 and 2 at 2.93 Å), 7 In (1 at 2.99, 2 at 3.29 and 4 at 3.46 Å) and 1 Ca at 3.14 Å", "In3": "4 Cu at 2.76 Å, 6 In (2 at 2.94, 2 at 2.97 and 2 at 3.05 Å) and 2 Ca at 3.53 Å [distorted icosahedron]", "In4": "5 Cu (2 at 2.68, 1 at 2.79 and 2 at 2.87 Å), 5 In at 2.94 to 3.29 Å and 2 Ca at 3.34 Å", "In5": "5 Cu (2 at 2.74, 1 at 2.80 and 2 at 2.96 Å), 8 In (4 at 3.03 to 3.09 and 4 at 3.46 to 3.54 Å) and 1 Ca at 3.18 Å"}, "lowest_mixture_of_other_formulas": [{"formula": "CuIn", "space_group": "P6/mmm", "share_of_atoms": 0.769, "formation_energy_eV_per_atom": -0.061, "structure_is_from": "Alexandria"}, {"formula": "CaIn2", "space_group": "P6_3/mmc", "share_of_atoms": 0.231, "formation_energy_eV_per_atom": -0.594, "structure_is_from": "the Materials Project"}], "energy_above_that_mixture_meV_per_atom": 60}, "notes_on_the_results": {"notes": ["No lower state came from starting with parallel spins."]}, "run_times": {"relaxation_and_ground_state": ["The learned potential PET-MAD, first guess at the structure, which DFT may not use (13 atoms): 13 s on 4 vCPUs (AMD EPYC).", "r²SCAN single point, 2 runs (13 atoms): 29 s (160 k-points, light settings) and 53 s (45 k-points, spin-polarised) on 4 vCPUs (Intel Xeon).", "r²SCAN single point, 3 runs (13 atoms): from 11 s (160 k-points, spin-polarised, light settings) to 21 s (360 k-points) on 16 vCPUs, summing to 45 s.", "r²SCAN relaxation, 2 runs (13 atoms): 15 s (160 k-points, 5 steps) and 23 s (360 k-points, 4 steps) on 16 vCPUs (AMD EPYC).", "r²SCAN single point with band energies (13 atoms, 180 k-points, bands at 145 k-points): 23 s on 16 vCPUs (AMD EPYC).", "Together these used 35 vCPU-minutes."]}}